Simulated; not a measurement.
{"series": "The hops that limit the travel of guests with a vacancy of P in zinc-blende GaP, at the charge -2", "what_changes": "the guest", "about": "These values are gathered from the members' own records, and the series may have further members that aren't given here. A pair of members is compared in the methods that have both. The methods disagree on it if two put it in opposite orders, each by more than any stated margin, and it's otherwise too close to tell if one is within that margin. Signs are counted likewise. A percentage is null where the mean size is within the margin. Agreement between methods doesn't show that they're right.", "quantities": [{"quantity": "the migration volume, in Å³", "methods_and_checks": ["Plane-wave PAW DFT, from supercells' stresses, with each method on its own lattice. This kind missed its check against measurements. The main methods missed five measured migration volumes, all small, by 93% of their mean size on average. Only one was in a host with a gap, germanium, where r²SCAN has the right sign but over twice the size. No saddle's anisotropy was checked. A migration volume can depend on the supercell's size, mostly in oxides and Ge. In r²SCAN a larger supercell changed 13 of 77 migration volumes by over 10% and 0.5 Å³, with a median of 19% among those. Ten of them were among the 32 in oxides, and two among the five in Ge."], "members": [{"member": "S on a site of P paired with a vacancy of P", "note": "The atom that moves most is P.", "r²SCAN": -4.2, "HSE06": -4.7, "PBEsol": -1.1}, {"member": "Se on a site of P paired with a vacancy of P", "note": "The atom that moves most is P.", "r²SCAN": -2.6, "HSE06": -2.8, "PBEsol": -0.2}], "agreement": {"margin": 0.7, "all methods": {"on_each_member's_sign": {"agree": 1, "disagree": 0, "too_close_to_tell": 1}, "on_each_pair's_order": {"agree": 1, "disagree": 0}}, "HSE06 against r²SCAN": {"on_each_member's_sign": {"agree": 2, "disagree": 0}, "on_each_pair's_order": {"agree": 1, "disagree": 0}, "mean_difference": -0.35, "mean_absolute_difference_as_percent_of_the_mean_size": 10.3, "mean_absolute_difference_in_changes_between_members_as_percent_of_their_mean_size": 18.8}, "PBEsol against r²SCAN": {"on_each_member's_sign": {"agree": 1, "disagree": 0, "too_close_to_tell": 1}, "on_each_pair's_order": {"agree": 1, "disagree": 0}, "mean_difference": 2.75, "mean_absolute_difference_as_percent_of_the_mean_size": 80.9, "mean_absolute_difference_in_changes_between_members_as_percent_of_their_mean_size": 43.8}}}]}